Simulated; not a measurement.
{"formula": "La3Cd2As6", "space_group": "C2/m", "property": "relaxed structure and formation energy", "method": {"name": "r²SCAN", "program": "dft", "known_error": "On compounds other than oxides and halides in our tests, it missed measured formation enthalpies by 0.06 eV per atom and volumes by 1.6% on average. Its competing phases and elements may have used any of our builds. Put on one zero, their energies agreed within 0.13 meV per atom in nine of ten, but about one magnetic run in fifty ended in another state."}, "notes": ["The hull is built from a list of measured and predicted phases of these elements, in the same method. Most of those were relaxed by a learned potential and then loosely by DFT, which in a few left the potential's cell as it was.", "The states at the Fermi level are averaged over about 0.1 eV.", "A label such as La1 counts that element's sites, in the structure's order.", "The formation energy is relative to double hcp La, hcp Cd and black As (not its usual form).", "Our list of phases has no other structure of this formula, so none was compared."], "values": {"formation_energy_eV_per_atom": -1.064, "energy_above_hull_meV_per_atom": 15, "cohesive_energy_eV_per_atom": 3.9, "band_gap_eV": 0.0, "states_at_fermi_level_per_eV_per_atom": 0.1, "unenhanced_sommerfeld_coefficient_mJ_per_K2_per_mol_of_atoms": 0.24, "density_g_per_cm3": 6.63, "volume_Å3_per_atom": 24.86, "magnetic_order": "none", "dimensions_of_bonding": 3, "is_polar": false, "nearest_neighbours_Å": {"Cd–As": 2.64, "As–As": 2.9, "La–As": 3.09}, "neighbours": {"La1, La2 and La3": "8 As at 3.09 to 3.19 Å and 2 Cd at 3.56 to 3.68 Å", "Cd1 and Cd2": "4 As at 2.64 to 2.89 Å, 3 Cd at 3.27 to 3.60 Å and 3 La at 3.56 to 3.68 Å [CdAs₄ tetrahedron, angles 96 to 123°]", "As1, As2, As3 and As7": "4 As at 2.90 to 2.91 Å and 4 La at 3.11 to 3.13 Å", "As4 and As5": "3 Cd at 2.73 to 2.89 Å and 4 La at 3.18 to 3.19 Å", "As6": "2 Cd at 2.64 Å (86° apart) and 4 La at 3.09 Å"}, "lowest_mixture_of_other_formulas": [{"formula": "LaAs", "space_group": "Fm-3m", "share_of_atoms": 0.455, "formation_energy_eV_per_atom": -1.838, "structure_is_from": "the Materials Project"}, {"formula": "CdAs2", "space_group": "I4_122", "share_of_atoms": 0.341, "formation_energy_eV_per_atom": -0.149, "structure_is_from": "the Materials Project"}, {"formula": "La2Cd3As4", "space_group": "P3m1", "share_of_atoms": 0.204, "formation_energy_eV_per_atom": -0.943, "structure_is_from": "our own calculations"}], "energy_above_that_mixture_meV_per_atom": 15}, "measured": ["Measured at 293 K: a = 21.732 Å, b = 4.093 Å, c = 12.323 Å and β = 100.92° (Piva et al., Chemistry of Materials, 2021; COD 4003944). The relaxed volume is 1.6% larger. In the measured cell, the relaxed fractional coordinates put every atom within 0.19 Å of its measured place. One As atom's 4 nearest As in the measured crystal lie at a mean of 2.77 Å, and in the relaxed one the same atoms lie at a mean of 2.90 Å. Either the calculation or the measurement may be at fault, since published coordinates are often much less sure than the cell.", "Measured: volume 24.46 Å³/atom (293 K, diffraction)."], "structure": {"cell": {"a": 22.043, "b": 4.098, "c": 12.325, "beta": 100.74}, "sites": [["La", "4i", 0.1089, 0, 0.5387], ["La", "4i", 0.1082, 0, 0.8672], ["La", "4i", 0.1091, 0, 0.2029], ["Cd", "4i", 0.2509, 0, 0.1038], ["Cd", "4i", 0.2509, 0, 0.3963], ["As", "2a", 0, 0, 0], ["As", "2d", 0, 0.5, 0.5], ["As", "4i", -0.0011, 0, 0.6659], ["As", "4i", 0.3314, 0, 0.61], ["As", "4i", 0.3317, 0, 0.9446], ["As", "4i", 0.3399, 0, 0.2796], ["As", "4i", 0.5009, 0, 0.1667]], "relaxed_in": "r²SCAN", "before_relaxation": {"source": "a measured one from the Crystallography Open Database", "space_group": "C2/m", "cell": {"a": 21.732, "b": 4.093, "c": 12.323, "beta": 100.92}, "sites": [["La", "4i", 0.1094, 0, 0.5374], ["La", "4i", 0.109, 0, 0.8665], ["La", "4i", 0.1096, 0, 0.2021], ["Cd", "4i", 0.2513, 0, 0.1016], ["Cd", "4i", 0.2513, 0, 0.3947], ["As", "2a", 0, 0, 0], ["As", "2d", 0, 0.5, 0.5], ["As", "4i", 0.0005, 0, 0.677], ["As", "4i", 0.3328, 0, 0.6115], ["As", "4i", 0.3332, 0, 0.9442], ["As", "4i", 0.3399, 0, 0.2787], ["As", "4i", 0.4987, 0, 0.1512]]}}, "notes_on_the_results": {"notes": ["DFT reaches this structure both by itself and after a learned potential has taken the relaxation's first steps. No distortion of lower symmetry was looked for, except any that an order of spins or orbitals brings, so the crystal may be unstable against one.", "Through their 8 As, La1 and La2 each share faces with 5 La, edges with 3 Cd, and corners with 8 La and 4 Cd. Through its 8 As, La3 shares faces with 5 La, edges with 2 Cd, and corners with 8 La and 8 Cd. Through its 4 As, each Cd shares edges with 4 La and 2 Cd, and corners with 8 La and 3 Cd (Cd–As–Cd 86 to 97°).", "The relaxed crystal is itself among the listed phases, and the Materials Project or the COD lists a sample in its space group.", "No lower state came from starting with parallel spins."]}, "run_times": {"relaxation_and_ground_state": ["The learned potential PET-MAD, first guess at the structure, which DFT may not use (22 atoms): 9 s on 4 vCPUs (Intel Xeon).", "r²SCAN single point, 2 runs (22 atoms, 20 k-points, spin-polarised): 39 to 41 s each on 4 vCPUs (AMD EPYC).", "r²SCAN single point, 4 runs (22 atoms): from 11 s (60 k-points, light settings) to 32 s (180 k-points) on 16 vCPUs (AMD EPYC), summing to 86 s.", "r²SCAN relaxation, 2 runs (22 atoms, 5 steps): 18 s (81 k-points) and 22 s (40 k-points) on 16 vCPUs (AMD EPYC).", "r²SCAN single point with band energies (22 atoms, 120 k-points, bands at 138 k-points): 58 s on 16 vCPUs (AMD EPYC).", "Together these used 55 vCPU-minutes."]}}